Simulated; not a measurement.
{"material": "amorphous SiO₂/largely crystalline HfO₂ with an oxide layer of 50% Eu and 50% Nb", "family": "dipole layers between amorphous silica and largely crystalline hafnia", "design": {"dopant": "Eu", "codopant": "Nb", "share": 50}, "added_cations_1e14_per_cm2": {"Eu": 3.63, "Nb": 3.63}, "method": "Learned potentials made this structure. NEP89 quenched the two films, and PET-MAD relaxed them, and then, with every mass set to 25 u, melted the middle of the stack at 5000 K, held it at 3200 K for 4.5 ps, cooled it to 1400 K in 9 ps and then to 100 K, and relaxed it. r²SCAN in VASP at 420 eV (PAW, Γ point, dipole correction) then relaxed it for up to 12 steps, towards 0.12 eV/Å. Atoms tagged 0 stayed where the potentials put them, and those tagged 2 moved as one body. A threshold shift is the vacuum step of a blank, which is the same stack with a layer of HfO₂, less this stack's. The learned potential is poor for open 4f shells, so it melted Y in place of Eu, and only the DFT relaxation tells the two apart. There Eu is trivalent, with its 4f electrons held in the core, so their levels are left out of the gap. Our DFT code has no PAW file of Eu, Gd or Yb with 4f in the core, so VASP calculated these cells. The undoped ones are our DFT code's.", "check_against_measurements": "This method missed its check: for six elements, differences between mean shifts were 0.32 V off, where 0.25 was allowed and predicting no change gives 0.44. That supports a large change's direction, and not its size. The other quantities are unchecked. No measured shift was compared for Eu. No measured shift was compared for Nb.", "limits": "There is no silicon channel, gate metal or fixed charge, and the layer was put at the interface by hand. The potentials have no explicit long-range electrostatics. PET-MAD's energies favour large dipoles more than r²SCAN's do, so it probably exaggerates differences between layers. The slab's free faces can set its gap. The melt's height is fixed by an assumed volume for each oxide, which the added thickness mostly repeats.", "note": "This is one small glass. Its step scatters from glass to glass by 0.6 to 1.2 V, depending on the layer, so only the mean of many is a prediction. A state's shares are of its weight inside VASP's PAW spheres, and another division would give other shares.", "zero_of_the_shifts": "The blank only adds HfO₂ to HfO₂, which should shift nothing, yet its vacuum step lies 0.26 ± 0.05 V from that of the stack with no layer, for an unknown cause. So the zero of these shifts is unsure by about that much, and those from the blank were mostly more negative than the measured ones. This layer's mean shift is negative from the blank and positive from the stack with no layer, so the calculation doesn't show which way it moves a threshold.", "threshold_shift_of_all_cells_V": {"mean": -0.213, "standard_error": 0.067, "cells": 127, "mean_from_the_stack_with_no_layer": 0.052}, "r2SCAN": {"vacuum_step_hafnia_less_silica_eV": -1.802, "slab_gap_eV": 2.868, "highest_filled_state_shares": {"Si": 0.0, "O": 0.92, "Hf": 0.01, "Nb": 0.0, "Eu": 0.06}, "lowest_empty_state_shares": {"Si": 0.0, "O": 0.15, "Hf": 0.05, "Nb": 0.76, "Eu": 0.04}, "threshold_shift_V": 0.641, "largest_force_left_eV_per_angstrom": 0.086, "dopants": {"Eu": {"effective_coordination_number": 5.48, "oxygen_bond_angstrom": 2.301, "share_of_its_oxygens_on_Si": 0.37, "share_of_its_oxygens_on_Hf": 0.53}, "Nb": {"effective_coordination_number": 4.25, "oxygen_bond_angstrom": 1.908, "share_of_its_oxygens_on_Si": 0.17, "share_of_its_oxygens_on_Hf": 0.67}}, "Si_O_Si_bridges": 43, "oxygens_on_one_Si": 11, "O_O_bonds": 0}, "structure_from_the_learned_potentials": {"cell_angstrom": [10.5, 10.5, 30.0], "elements": "Si Si O O Si O Si O Si Si O O O O O O Si O O Si O O Si O O O O O Si O O O O Si O O Si Si O O Si O Si Si O O Si Si O O O O O O Si O O O O O O O Si O O Si O Si Si O O Si O O O O O O Hf O Hf O O O Hf O O O O O O O Hf O O Hf O O O Hf O Hf Hf Hf Hf O Hf O Hf Hf O Hf O O O O O Hf O O Hf Hf O O Hf Hf O O O O O O O O O Hf Hf O O O Hf O Hf Hf Nb O Eu O O O Nb O O Eu O O O O Eu Eu O O O O O Nb O Nb", "tags": "010100001110000111011110010011111110011000011100010101100011100111101110222111122111211111221222111121221221211221212112212121111211122211211112111111111111111111111111", "positions_angstrom": [[4.026, 0.804, 6.203], [8.908, 4.306, 10.439], [7.85, 9.579, 5.357], [8.169, 5.593, 11.018], [6.425, 9.243, 6.115], [7.815, 1.216, 8.571], [9.622, 6.257, 6.032], [5.628, 2.714, 8.85], [4.489, 5.522, 12.54], [2.692, 2.447, 10.959], [3.582, 5.835, 11.257], [0.784, 2.546, 5.512], [5.471, 4.987, 5.563], [0.204, 5.222, 5.332], [9.85, 6.064, 7.651], [6.54, 7.366, 10.007], [7.103, 2.375, 9.448], [1.758, 9.684, 9.192], [6.724, 6.075, 7.624], [5.783, 6.421, 8.945], [10.362, 4.641, 9.869], [3.429, 3.627, 10.113], [0.456, 1.273, 15.988], [9.876, 7.841, 5.685], [8.093, 5.905, 5.523], [7.568, 7.316, 15.613], [2.8, 4.302, 5.451], [1.184, 4.244, 7.525], [7.134, 6.753, 11.388], [6.962, 2.145, 11.054], [1.736, 6.154, 9.131], [2.091, 1.647, 9.692], [5.639, 4.48, 19.378], [4.637, 3.912, 9.135], [5.627, 5.025, 9.76], [3.598, 0.368, 7.736], [8.024, 10.09, 8.48], [3.023, 6.687, 9.967], [3.811, 6.071, 13.928], [4.524, 2.376, 6.047], [1.084, 0.961, 5.815], [5.212, 10.276, 5.731], [9.383, 9.387, 5.927], [9.041, 8.973, 11.244], [1.567, 2.903, 11.966], [3.889, 1.677, 11.785], [1.238, 4.073, 5.913], [2.177, 0.593, 8.525], [4.113, 4.438, 7.704], [1.648, 2.251, 16.573], [6.049, 7.687, 5.716], [4.234, 6.96, 8.872], [2.629, 0.649, 5.335], [8.237, 9.598, 9.988], [7.607, 2.627, 12.521], [6.734, 9.429, 7.717], [9.28, 9.691, 7.532], [1.032, 0.646, 7.403], [8.072, 3.653, 9.228], [8.617, 1.734, 13.457], [2.599, 7.974, 10.806], [10.432, 10.447, 5.234], [4.257, 4.004, 6.146], [9.444, 9.996, 12.4], [9.097, 3.276, 11.667], [1.45, 9.071, 10.629], [10.456, 8.362, 10.679], [0.467, 5.274, 8.545], [4.609, 2.32, 13.083], [8.05, 7.921, 12.008], [1.595, 10.088, 11.862], [6.55, 6.152, 6.03], [5.527, 9.92, 23.954], [7.993, 8.501, 22.612], [2.978, 10.043, 24.068], [9.041, 4.916, 15.828], [0.617, 1.514, 19.008], [0.251, 1.138, 22.038], [1.947, 3.068, 18.654], [0.001, 10.071, 24.11], [9.829, 1.497, 23.758], [10.034, 7.715, 17.713], [0.274, 8.344, 22.06], [1.733, 6.436, 16.357], [9.596, 4.834, 23.625], [4.01, 3.221, 17.15], [10.351, 9.682, 19.575], [7.692, 6.772, 20.62], [2.48, 6.68, 20.408], [0.184, 5.126, 22.018], [3.089, 6.701, 23.995], [8.017, 4.649, 22.441], [4.144, 1.176, 20.236], [0.593, 3.16, 23.904], [8.462, 6.526, 24.085], [6.749, 10.105, 22.384], [8.39, 1.621, 18.383], [3.085, 1.239, 18.459], [5.293, 5.316, 21.907], [1.366, 6.586, 18.353], [5.557, 1.444, 22.149], [3.718, 8.431, 20.155], [4.232, 8.383, 23.506], [1.922, 3.156, 22.378], [9.037, 3.642, 17.22], [2.745, 8.41, 22.092], [1.634, 10.106, 22.461], [4.936, 9.919, 19.487], [4.284, 1.197, 23.758], [1.537, 10.251, 18.367], [8.987, 2.813, 20.886], [9.654, 8.176, 23.662], [0.402, 6.586, 23.966], [5.264, 8.589, 21.768], [2.823, 4.948, 22.151], [8.208, 4.757, 18.778], [5.81, 1.887, 24.766], [3.912, 5.15, 20.241], [5.693, 1.914, 19.079], [8.68, 3.106, 24.466], [6.958, 6.475, 22.568], [9.381, 1.099, 20.003], [8.068, 1.016, 23.037], [1.106, 3.506, 20.512], [4.352, 5.084, 23.66], [6.701, 6.241, 18.773], [7.568, 8.13, 18.362], [2.517, 10.199, 20.429], [10.388, 6.506, 19.829], [3.508, 3.161, 23.829], [7.075, 3.132, 16.421], [5.465, 0.971, 16.573], [2.682, 5.01, 18.573], [5.581, 6.913, 23.942], [2.762, 1.292, 22.237], [1.716, 6.61, 22.397], [9.782, 4.488, 20.228], [7.816, 10.202, 20.438], [6.04, 4.439, 24.446], [3.491, 3.1, 20.297], [0.547, 9.723, 13.498], [1.567, 7.976, 13.769], [9.153, 8.091, 19.67], [6.87, 2.954, 23.527], [3.647, 1.331, 16.26], [4.904, 6.905, 19.479], [0.035, 3.046, 13.362], [9.806, 8.725, 14.824], [3.787, 1.904, 14.448], [0.192, 4.224, 18.284], [5.712, 3.386, 17.793], [0.233, 10.418, 16.817], [7.371, 4.012, 13.347], [7.442, 1.294, 15.193], [4.637, 3.935, 12.836], [0.935, 5.023, 13.917], [2.817, 10.251, 16.447], [5.964, 6.278, 12.448], [7.108, 5.267, 15.035], [6.768, 10.486, 18.37], [7.817, 10.031, 16.416], [2.356, 8.348, 18.512], [6.129, 1.802, 13.372], [0.818, 1.003, 14.412], [9.608, 2.161, 15.877], [8.813, 8.415, 16.297], [6.05, 5.321, 17.076], [1.986, 6.358, 14.52]]}, "structure_after_r2SCAN": {"cell_angstrom": [10.5, 10.5, 30.0], "elements": "Si Si O O Si O Si O Si Si O O O O O O Si O O Si O O Si O O O O O Si O O O O Si O O Si Si O O Si O Si Si O O Si Si O O O O O O Si O O O O O O O Si O O Si O Si Si O O Si O O O O O O Hf O Hf O O O Hf O O O O O O O Hf O O Hf O O O Hf O Hf Hf Hf Hf O Hf O Hf Hf O Hf O O O O O Hf O O Hf Hf O O Hf Hf O O O O O O O O O Hf Hf O O O Hf O Hf Hf Nb O Eu O O O Nb O O Eu O O O O Eu Eu O O O O O Nb O Nb", "tags": "010100001110000111011110010011111110011000011100010101100011100111101110222111122111211111221222111121221221211221212112212121111211122211211112111111111111111111111111", "positions_angstrom": [[4.026, 0.804, 6.203], [8.884, 4.341, 10.397], [7.85, 9.579, 5.357], [8.157, 5.63, 10.986], [6.425, 9.243, 6.115], [7.815, 1.216, 8.571], [9.622, 6.257, 6.032], [5.628, 2.714, 8.85], [4.511, 5.621, 12.544], [2.657, 2.499, 10.953], [3.608, 5.9, 11.261], [0.784, 2.546, 5.512], [5.471, 4.987, 5.563], [0.204, 5.222, 5.332], [9.85, 6.064, 7.651], [6.523, 7.396, 9.992], [7.105, 2.384, 9.43], [1.752, 9.695, 9.196], [6.724, 6.075, 7.624], [5.775, 6.432, 8.933], [10.352, 4.647, 9.865], [3.424, 3.671, 10.12], [0.444, 1.598, 16.039], [9.876, 7.841, 5.685], [8.093, 5.905, 5.523], [7.614, 7.663, 15.614], [2.8, 4.302, 5.451], [1.184, 4.244, 7.525], [7.149, 6.808, 11.361], [6.97, 2.186, 11.043], [1.724, 6.165, 9.156], [2.106, 1.669, 9.682], [5.687, 4.921, 19.469], [4.638, 3.918, 9.135], [5.626, 5.039, 9.76], [3.598, 0.368, 7.736], [8.024, 10.09, 8.48], [3.018, 6.724, 9.959], [3.873, 6.216, 13.936], [4.524, 2.376, 6.047], [1.084, 0.961, 5.815], [5.212, 10.276, 5.731], [9.383, 9.387, 5.927], [9.076, 9.0, 11.249], [1.534, 2.987, 11.957], [3.856, 1.76, 11.81], [1.238, 4.073, 5.913], [2.177, 0.593, 8.525], [4.113, 4.438, 7.704], [1.639, 2.582, 16.63], [6.049, 7.687, 5.716], [4.226, 6.969, 8.854], [2.629, 0.649, 5.335], [8.267, 9.596, 9.985], [7.637, 2.65, 12.503], [6.734, 9.429, 7.717], [9.28, 9.691, 7.532], [1.032, 0.646, 7.403], [8.062, 3.672, 9.192], [8.654, 1.725, 13.404], [2.63, 8.022, 10.804], [10.432, 10.447, 5.234], [4.257, 4.004, 6.146], [9.473, 10.027, 12.401], [9.057, 3.344, 11.653], [1.472, 9.112, 10.65], [10.494, 8.379, 10.717], [0.467, 5.274, 8.545], [4.608, 2.432, 13.069], [8.081, 7.945, 12.004], [1.616, 10.184, 11.841], [6.55, 6.152, 6.03], [5.575, 10.357, 24.006], [8.041, 8.937, 22.664], [3.026, 10.48, 24.12], [9.034, 5.249, 15.871], [0.692, 1.915, 19.152], [0.304, 1.573, 22.1], [1.982, 3.473, 18.709], [0.049, 10.508, 24.163], [9.877, 1.934, 23.81], [10.13, 8.06, 17.798], [0.33, 8.768, 22.126], [1.844, 6.78, 16.419], [9.644, 5.271, 23.677], [3.97, 3.616, 17.185], [10.345, 10.087, 19.671], [7.772, 7.192, 20.677], [2.566, 7.111, 20.492], [0.242, 5.54, 22.084], [3.137, 7.138, 24.047], [8.065, 5.086, 22.493], [4.168, 1.607, 20.298], [0.641, 3.597, 23.956], [8.51, 6.963, 24.138], [6.797, 10.542, 22.437], [8.494, 2.074, 18.462], [3.112, 1.648, 18.542], [5.343, 5.749, 21.972], [1.463, 7.018, 18.38], [5.605, 1.881, 22.201], [3.771, 8.854, 20.227], [4.28, 8.82, 23.558], [1.97, 3.593, 22.431], [9.059, 4.002, 17.292], [2.793, 8.847, 22.144], [1.682, 10.543, 22.513], [4.965, 10.356, 19.597], [4.332, 1.634, 23.811], [1.552, 10.666, 18.466], [9.066, 3.254, 20.968], [9.702, 8.612, 23.715], [0.45, 7.023, 24.019], [5.321, 9.007, 21.839], [2.871, 5.385, 22.203], [8.279, 5.196, 18.824], [5.858, 2.324, 24.818], [3.951, 5.576, 20.314], [5.711, 2.346, 19.154], [8.728, 3.543, 24.519], [7.006, 6.912, 22.62], [9.431, 1.523, 20.105], [8.116, 1.453, 23.089], [1.179, 3.951, 20.57], [4.4, 5.521, 23.712], [6.747, 6.642, 18.839], [7.665, 8.491, 18.41], [2.544, 10.614, 20.508], [10.515, 6.889, 19.905], [3.556, 3.598, 23.881], [7.089, 3.52, 16.535], [5.464, 1.338, 16.649], [2.722, 5.418, 18.662], [5.629, 7.35, 23.994], [2.81, 1.729, 22.289], [1.764, 7.047, 22.449], [9.859, 4.905, 20.275], [7.818, 10.717, 20.544], [6.088, 4.876, 24.498], [3.544, 3.53, 20.361], [0.571, 9.97, 13.496], [1.636, 8.244, 13.78], [9.259, 8.426, 19.713], [6.918, 3.39, 23.579], [3.631, 1.678, 16.322], [4.959, 7.334, 19.542], [-0.002, 3.284, 13.403], [9.96, 9.034, 14.934], [3.784, 2.125, 14.46], [0.224, 4.557, 18.333], [5.691, 3.823, 17.859], [0.196, 10.817, 16.973], [7.479, 3.969, 13.515], [7.432, 1.669, 15.212], [4.688, 4.042, 12.828], [0.958, 5.298, 13.97], [2.785, 10.583, 16.581], [6.014, 6.333, 12.462], [7.093, 5.575, 15.012], [6.827, 10.897, 18.433], [7.874, 10.393, 16.456], [2.407, 8.771, 18.607], [6.114, 1.877, 13.325], [0.815, 1.229, 14.485], [9.633, 2.551, 15.879], [8.86, 8.754, 16.363], [6.073, 5.757, 17.143], [2.055, 6.624, 14.555]]}, "run_times": ["melt and quench of 2 cells with the learned potential PET-MAD, 64 runs (168 atoms): 2,501 to 6,194 s each on 4 vCPUs (AMD EPYC, Intel Xeon).", "r²SCAN relaxation in VASP, 128 runs (168 atoms): 1,434 to 18,487 s each on 16 vCPUs (AMD EPYC, Intel Xeon).", "HSE06 single point in VASP, 4 runs (168 atoms): 1,682 to 2,807 s each on 16 vCPUs (AMD EPYC, Intel Xeon)."]}